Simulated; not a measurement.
{"formula": "Y3Al5O12", "space_group": "Ia-3d", "property": "sound speeds, the Debye temperature, and rough estimates of the thermal conductivity", "method": {"name": "Christoffel's equation for sound, starting from the crystal as relaxed in revTPSS", "program": "VASP 6.6.1", "run_in": "revTPSS", "by_quantity": ["Debye temperature, longitudinal speed of sound, transverse speed of sound: revTPSS, from the elastic constants"], "in_general": "The elastic constants, from strained cells in the ground state's own method, give the speeds and the Debye temperature. Cahill's model gives the conductivity of a glass, and Slack's formula a rough one for the crystal, with no scattering calculated and the anharmonicity guessed from Poisson's ratio. In our test on 51 measured crystals, with r²SCAN's elastic constants, Slack's was typically off by a factor of 2.6, either way. The ground state's own program gives the stresses. Our own scripts fit the elastic constants to them, and apply the published formulas."}, "structure": {"cell": {"a": 12.044}, "sites": [["Y", "24c", 0.125, 0, 0.25], ["Al", "16a", 0, 0, 0], ["Al", "24d", 0.375, 0, 0.25], ["O", "96h", 0.0306, 0.0509, 0.6489]], "relaxed_in": "revTPSS", "starting_structure": "a measured one from the Crystallography Open Database"}, "values": {"longitudinal_sound_speed_of_a_polycrystal_in_km/s": 8.41, "shear_sound_speed_of_a_polycrystal_in_km/s": 4.84, "Debye_mean_of_the_sound_speeds_in_km/s": 5.37, "highest_sound_speed_in_any_direction_in_km/s": 8.42, "lowest_sound_speed_in_any_direction_in_km/s": 4.82, "acoustic_impedance_of_a_polycrystal_in_MRayl": 38.0, "Debye_temperature_from_the_elastic_constants_in_K": 721, "least_lattice_thermal_conductivity_at_300_K_by_Cahill's_model_in_W/(m_K)": 1.48, "lattice_thermal_conductivity_at_300_K_by_Slack's_formula_in_W/(m_K)": 6.2}, "notes_on_the_results": {"notes": ["Sound, from the elastic constants by VASP's revTPSS: in a polycrystal 8.41 km/s lengthwise and 4.84 in shear, from a bulk modulus of 179 GPa, a shear modulus of 106 GPa and a density of 4.51 g/cm³. Its acoustic impedance is 38.0 MRayl.", "The three waves' speeds in km/s are 8.40, 4.85 and 4.85 along a. Over all directions they range from 4.82 to 8.42.", "Debye temperature: 721 K, from a mean speed of 5.37 km/s, which is over the single crystal's directions and weights the slowest waves most.", "Cahill's model gives 1.48 W/(m K) at 300 K for the conductivity that its lattice would have as a glass, which is roughly the least that it could have.", "Slack's formula gives 6.2 W/(m K) at 300 K, for 80 atoms in the primitive cell and a Grüneisen parameter of 1.51, which is only guessed from Poisson's ratio, 0.25. No scattering of phonons was calculated."]}, "run_times": {"this_calculation": ["The learned potential PET-OMat, finite-difference Hessian to precondition DFT's relaxation, 2 runs (80 atoms): 24 to 26 s each on 4 vCPUs (AMD EPYC).", "VASP, revTPSS relaxation in a fixed cell for the elastic constants, 2 runs (80 atoms, 3×3×3 k-mesh, 3 steps): 30 to 32 min each on 32 vCPUs.", "Together these used 33 vCPU-hours."]}}